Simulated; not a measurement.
{"formula": "Y4NiSeS2", "space_group": "P2/m", "property": "orbital make-up of the electronic states", "method": {"name": "r²SCAN, with Löwdin's projections of the states", "program": "our DFT code", "known_error": "In our tests on 61 crystals, our DFT code and VASP agreed within 0.05 eV on a centre and 1 point on a share nine times in ten, but another choice of orbitals often changes a share by 10 to 60% of itself, and typically moves a centre by 0.1 eV, or by 0.3 for an early metal's d and 0.7 for a metal's p."}, "notes": ["Our DFT code projects the states on free atoms' orbitals, made orthogonal by Löwdin's method, and our own script averages over energy, so counts and shares are approximate.", "A shell's centre is the mean energy of the middle 80% of its filled states, over all its element's atoms, and its marks are the means around their 10% and 90% points. Its count includes its share of the bonds, so a formally empty shell has one too.", "Energies are from the Fermi level, and states are counted down to −12 eV, or −17 for Y 4d, Se 4p and S 3p. A shell may have gaps between its marks, so its centre is a mean and needn't be a level. Weight in a distant band can pull a mark far out, and the centre too.", "Densities of states are of both spins, and are converged to about 5%, except beside narrow peaks and in dips. Those at the Fermi level are averaged over about 0.1 eV, so beside a steep edge they take in its tail.", "The rest of the states lies in shells that aren't named, such as most elements' outer s, or in no orbital, as between the atoms. Most metals' empty p shells aren't projected on, so their neighbours' counts and shares take in part of that weight.", "The d shell of Y is wide enough to take in part of the neighbours' states, so its weight in the filled states and at the Fermi level can be too high.", "These states are calculated without spin–orbit coupling, which would split Se 4p."], "structure": {"cell": {"a": 6.933, "b": 3.888, "c": 6.97, "beta": 108.88}, "sites": [["Y", "2m", 0.2538, 0, 0.7637], ["Y", "2n", 0.2392, 0.5, 0.232], ["Ni", "1a", 0, 0, 0], ["Se", "1f", 0, 0.5, 0.5], ["S", "1e", 0.5, 0.5, 0], ["S", "1g", 0.5, 0, 0.5]], "relaxed_in": "r²SCAN", "starting_structure": "a calculated one from the Alexandria database"}, "values": {"filled_shells": {"Y 4d": {"electrons_per_atom": 2.1, "centre_eV": -2.94, "lower_mark_eV": null, "upper_mark_eV": -0.3}, "Ni 3d": {"electrons_per_atom": 8.9, "centre_eV": -1.86, "lower_mark_eV": -2.2, "upper_mark_eV": -1.5}, "Se 4p": {"electrons_per_atom": 4.6, "centre_eV": -4.73, "lower_mark_eV": -5.9, "upper_mark_eV": -3.7}, "S 3p": {"electrons_per_atom": 4.7, "centre_eV": -4.95, "lower_mark_eV": -6.0, "upper_mark_eV": -3.9}}, "states_at_the_fermi_level_per_eV_per_atom": 0.53, "mean_states_per_eV_per_atom_in_ranges_from_the_fermi_level": {"−1.5 to 0 eV": 0.35, "−0.3 to 0 eV": 0.59, "0 to 0.3 eV": 0.6, "0 to 1.5 eV": 0.48}, "shares_at_the_fermi_level_percent": {"Y 4d": 73, "Ni 3d": 6, "S 3p": 4, "Se 4p": 2, "the rest": 16}, "states_at_the_fermi_level_per_eV_per_atom_of_its_element": {"Y 4d": 0.78, "Ni 3d": 0.25, "Se 4p": 0.069, "S 3p": 0.092}}, "ground_state": {"method": "r²SCAN", "program": "our DFT code", "energy_above_hull_meV_per_atom": 60, "magnetic_order": "none"}, "notes_on_the_results": {"notes": ["Part of Y 4d lies far down, among the s bands, which pull its lower mark down to −8.9 eV, so that isn't given as a value.", "Within 1.5 eV of the Fermi level the density of states, per eV and atom and averaged over about 0.1 eV, is highest (0.76) at −0.40 eV. It stays above half of that from −0.72 to +0.38 eV. Unaveraged, it is under 0.002, as in a gap or a very light band, from about −1.43 to −1.13 eV."]}, "run_times": {"this_property": ["Our DFT code, r²SCAN single point with density of states (8 atoms, 324 k-points, 1,700-point k-mesh for the density of states): 31 s on 16 vCPUs (AMD EPYC)."]}}